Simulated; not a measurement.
{"formula": "Al5As3S3", "space_group": "Pmm2", "property": "point defect", "of": {"defect": "S vacancy", "site": ["S", "2h", 0.5, 0.3367, 0.2687]}, "method": {"name": "DD-RSH-CAM supercell at one k-point, with the atoms held where r²SCAN left them after a search in PBEsol, and corrected for its size", "program": "VASP 6.6.1, with our DFT code for the band gap and the permittivities, and pydefect 0.10.1 for the correction", "known_error": "Seven anion vacancies' levels were 0.2 eV from measured ones on average."}, "notes": ["Only the nearest neighbours are listed, so longer bonds may be left out.", "The remaining notes are on the crystal's structure and ground state.", "The gap in r²SCAN is typically 20 to 30% too narrow, by our tests."], "caution": "Some of these results are doubtful; see the notes after them.", "values": {"host_band_gap_eV": 2.67, "stable_charges": [2, 0, -1, -2], "transition_levels": [{"charges": "+2/0", "above_valence_band_eV": 1.12, "below_conduction_band_eV": 1.55}, {"charges": "0/-1", "above_valence_band_eV": 2.02, "below_conduction_band_eV": 0.65}, {"charges": "-1/-2", "above_valence_band_eV": 2.39, "below_conduction_band_eV": 0.28}]}, "structure": {"cell": {"a": 3.878, "b": 11.617, "c": 5.583}, "sites": [["Al", "1a", 0, 0, 0], ["Al", "2g", 0, 0.3462, 0.0311], ["Al", "2h", 0.5, 0.1755, 0.5045], ["As", "1c", 0.5, 0, 0.2621], ["As", "2g", 0, 0.178, 0.7641], ["S", "1b", 0, 0.5, 0.8066], ["S", "2h", 0.5, 0.3367, 0.2687]], "relaxed_in": "r²SCAN", "starting_structure": "a calculated one, made by putting other elements into a structure from the Materials Project or the Crystallography Open Database and relaxing it with the learned potential PET-OMat"}, "ground_state": {"method": "r²SCAN", "program": "our DFT code", "energy_above_hull_meV_per_atom": 25, "magnetic_order": "none"}, "notes_on_the_results": {"notes": ["Charges from +2 to −2 were calculated, in a supercell of 55 atoms whose images lie 9.6 Å apart. There, at one mean-value k-point, away from Γ, VASP relaxed 15 defect structures with PBEsol, and then, with r²SCAN, the best at each charge that the defect held. A relaxation stops, often at its first step in the second functional, once it is predicted to gain under 4 meV more in the first or 8 meV in the second, and that gain is counted. One that runs out of steps may have up to 50 meV left. The size correction (after Kumagai and Oba) uses a static permittivity of 8.0 to 9.6 by axis. Of two sites it is on the one that is lowest at a charge of +2, by 0.20 eV in PBEsol. Its other charges were started only there, and on another site its levels may differ.", "VASP then ran DD-RSH-CAM on five of the defect's structures and on the perfect cell, with the atoms held. Those are the states that were stable in r²SCAN or might become so, and the hybrid hasn't tested any other charge. The valence-band top is the perfect cell's highest level, moved by r²SCAN's step from its k-point to the true top, and the gap of 2.7 eV is DD-RSH-CAM's by our DFT code. DD-RSH-CAM's share of exact exchange falls from 100% at short range to 16% at long range, which is the inverse of the crystal's electronic permittivity, and is half way between at 0.4 Å.", "As the Fermi level rises through the gap, the defect's charge goes from +2 to 0, then −1, then −2. (+2/0) lies 1.12 eV above the valence-band top and 1.55 eV below the conduction-band bottom. It takes more than one electron at once (negative U), and there the charge +1 lies 0.76 eV higher. (0/−1) lies 2.02 eV above the valence-band top and 0.65 eV below the conduction-band bottom. (−1/−2) lies 2.39 eV above the valence-band top and 0.28 eV below the conduction-band bottom.", "Counting from the valence-band top, the study from r²SCAN's energies, in HSE06's gap of 2.3 eV, has (+2/0) at 0.76 eV; (0/−1) at 1.65 eV; (−1/−2) at 2.15 eV. That puts (+2/0) 1.54 eV, (0/−1) 0.65 eV and (−1/−2) 0.16 eV below HSE06's conduction-band bottom.", "At a charge of +2, one Al atom nearby moves 1.5 Å away from the site, and then has 3 S at 2.15 to 2.50 Å and 1 As at 2.60 Å, while one other Al atom moves 1.4 Å away from the site. At a charge of 0, its 3 nearest Al (at first 2.29 to 2.35 Å away) move by up to 0.8 Å outwards and 0.4 Å inwards. At a charge of −1, with one unpaired electron and 43% of the atoms' spin on two Al, its 3 nearest Al (at first 2.29 to 2.35 Å away) move by 0.2 to 0.7 Å inwards. At a charge of −2, its 3 nearest Al (at first 2.29 to 2.35 Å away) move by 0.2 to 0.8 Å inwards.", "That near the conduction-band bottom, and at so high a charge, (−1/−2) may not lie in the gap at all, given the error of the correction for the cell's size."]}, "run_times": {"this_property": ["Our DFT code, r²SCAN DFPT permittivity and Born charges with their ground state (11 atoms, 64 k-points, further k-points of its own for the field's response): 61 s on 4 vCPUs (AMD EPYC 9R45).", "Our DFT code, RPA@r²SCAN dielectric matrix at one q-point with its ground state (11 atoms, 4 k-points, 1,049 empty bands, 150 eV screening cutoff): 30 s on 16 vCPUs (AMD EPYC).", "Our DFT code, DD-RSH-CAM single point (11 atoms, 32 k-points): 51 s on 16 vCPUs (Intel Xeon).", "Our DFT code, DD-RSH-CAM's screened stand-in single point with band energies (11 atoms, 32 k-points, bands at 4 k-points): 63 s on 16 vCPUs (AMD EPYC).", "Our DFT code, r²SCAN single point (11 atoms, 32 k-points): 7 s on 4 vCPUs (AMD EPYC).", "Our DFT code, HSE06 single point with band energies (11 atoms, 32 k-points, bands at 4 k-points): 83 s on 16 vCPUs (AMD EPYC).", "Our DFT code, r²SCAN single point with band energies (11 atoms, 72 k-points, bands at 4 k-points): 14 s on 4 vCPUs (AMD EPYC).", "Our DFT code, r²SCAN DFPT Γ-point phonons, permittivity and Born charges with their ground state (11 atoms, 64 k-points, further k-points of its own for the field's response): 47 s on 16 vCPUs (AMD EPYC).", "pydefect, finite-size charge corrections, 19 runs: 2 to 4 s each on 4 vCPUs, summing to 43 s.", "Its runs, timed or not, include those on the perfect crystal, and the semilocal search for the defect's structures."]}}